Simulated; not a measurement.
{"formula": "In12Ga7Sn", "space_group": "R-3", "property": "Mössbauer parameters", "of": {"nucleus": "119Sn"}, "method": {"name": "r²SCAN", "program": "dft", "known_error": "In our tests its isomer shifts missed 27 measured ones by 0.12 mm/s on average, and its splittings were typically a quarter off, and too large for tin(II)."}, "notes": ["The parameters are for atoms at rest. Velocities are for the γ ray of 23.87 keV. The splitting has the sign of eQVzz, for the excited level's tabulated quadrupole moment Q of −132 mb (Stone, IAEA, INDC(NDS)-0833, 2021).", "The isomer shift is against CaSnO₃ or SnO₂, from the density at the nucleus by a straight line that is fitted to the measured shifts of 27 sites. How well it ranks similar crystals hasn't been tested.", "Spin–orbit coupling is left out, which can move the gradients at and beside In and Sn. In our tests it moved some heavy elements' by next to nothing, and Bi's in Bi₂Se₃ by over half.", "The remaining notes are on the crystal's structure and ground state.", "r²SCAN puts grey tin, the reference for Sn, about 0.1 eV per atom too far below white tin, the metal (against the real difference in Mehl et al., arXiv:2010.07168). So a metal's formation energy can be about 0.1 eV too high for each Sn atom, as our fit to measured intermetallics also finds, with a wide scatter. That changes its energy above the hull only where elemental Sn is a competing phase."], "structure": {"cell": {"a": 14.118, "c": 8.359}, "sites": [["In", "18f", 0.0301, 0.2547, 0.3487], ["In", "18f", 0.082, 0.5814, 0.6609], ["Ga", "3a", 0, 0, 0], ["Ga", "18f", 0.0209, 0.1809, 0.6951], ["Sn", "3b", 0, 0, 0.5]], "relaxed_in": "r²SCAN", "starting_structure": "a calculated one from the Alexandria database"}, "values": {"sites": {"Sn": {"isomer_shift_mm_per_s": 2.54, "quadrupole_splitting_mm_per_s": 0.28, "Vzz_1e21_V_per_m2": -3.33, "asymmetry": 0, "Vzz_axis": "along c"}}}, "ground_state": {"method": "r²SCAN", "program": "dft", "energy_above_hull_meV_per_atom": 87, "magnetic_order": "none"}, "notes_on_the_results": {"notes": ["At Sn, a coarser mesh of k-points changes the quadrupole splitting by 0.02 mm/s.", "By Löwdin's projections, Sn's valence shell holds 1.42 s and 2.31 p electrons, of which the p orbital along the axis of Vzz holds 0.81 electrons, and the two across it 0.75 each on average. These counts move charge from anions to cations, so they compare only between sites with like neighbours, and to about 0.03 electron. In our tests an imbalance of under 0.2 electron followed the gradient poorly. In a few test crystals an s electron was worth about +3.6 mm/s of shift, and a p electron −0.4."]}, "run_times": {"this_property": ["r²SCAN single point with electric field gradients, 2 runs (20 atoms): 19 s (6×6×6 k-mesh) and 51 s (8×8×8 k-mesh) on 16 vCPUs (Intel Xeon).", "r²SCAN single point (20 atoms, 6×6×6 k-mesh): 34 s on 16 vCPUs (Intel Xeon).", "Together these used 28 vCPU-minutes."]}}